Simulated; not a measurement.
{"formula": "Nb2GaC", "space_group": "R3m", "property": "optical response and colour of a metal", "method": {"name": "r²SCAN", "program": "dft", "known_error": "In our tests on 21 metals, its reflectance near 633 nm missed the measured one by 4 percentage points in the median, but by 19 to 28 in copper, TiN and AuAl₂, and in an earlier test by 38 in VN."}, "notes": ["The spectrum is that of independent particles, without local fields or spin–orbit coupling. The free electrons' damping isn't calculated, but taken as 0.1 eV. The transitions between bands are smeared by 0.1 eV, and their lifetimes, which would smooth peaks and dips, are left out.", "A reflectance is a flat surface's at normal incidence, and the colour is that of its mirror reflection in daylight. They and ε are means over polarisations. The film is free-standing and has that mean ε, and the sunlight is AM1.5G. The sphere is far smaller than the wavelength, and a value for a range is a mean over photon energy. The dip is the lowest clear local minimum from 390 to 750 nm, and its place is only rough.", "The lowest plasmon is taken as the first energy at which ε₁ rises through zero with an ε₂ under 2, or under 5 if that zero is sharp. The strongest peak of energy loss can lie far higher. Over 8 eV ε₁ often grazes zero, so the plasmon can be many eV wide, and another zero could have counted. Its energy hasn't been tested against measurement."], "structure": {"cell": {"a": 3.115, "c": 20.582}, "sites": [["Nb", "3a", 0, 0, 0], ["Nb", "3a", 0, 0, 0.2129], ["Ga", "3a", 0, 0, 0.4389], ["C", "3a", 0, 0, 0.6066]], "relaxed_in": "r²SCAN", "starting_structure": "a calculated one from the Alexandria database"}, "values": {"unscreened_plasma_energy_of_free_electrons_eV": 4.69, "least_unscreened_plasma_energy_over_polarisations_eV": 2.35, "polarisation_of_plasmon_and_onset": "across c", "lowest_plasmon_eV": 19.55, "interband_onset_eV": null, "reflectance_percent": {"450 nm": 47, "550 nm": 50, "633 nm": 50, "650 nm": 50}, "permittivity_at_633_nm": {"ε1": 6.3, "ε2": 20}, "dip_in_reflectance": {"wavelength_nm": 480, "reflectance_percent": 45}, "interband_ε2": {"0.5 eV": 16, "0.75 eV": 21, "1 eV": 18, "1.25 eV": 18, "1.5 eV": 22, "2 eV": 20, "3 eV": 18, "5 eV": 13}, "colour_CIELAB": {"L*": 76, "a*": 0, "b*": 3, "C*": 3}, "sunlight_absorbed_by_an_opaque_piece_percent": 47, "daylight_through_a_10_nm_film_percent": 23, "width_of_hyperbolic_range_eV": 0.0, "absorption_of_a_small_sphere_in_water_um2_per_um3": {"400 to 700 nm": 12, "700 to 1350 nm": 4.9}, "mean_interband_ε2_from_800_to_2500_nm": 19}, "ground_state": {"method": "r²SCAN", "program": "dft", "energy_above_hull_meV_per_atom": 0, "magnetic_order": "none"}, "notes_on_the_results": {"notes": ["The free electrons' plasma energy is 4.69 eV (5.5 across c and 2.3 along c). The plasmon is given for light polarised across c, where the crystal conducts best. That polarisation's ε₁ first rises through zero at 1.23 eV, but with an ε₂ of 21 that is too damped to count as a plasmon. The lowest zero that is sharp, or has little loss, is the plasmon at 19.55 eV.", "Up to 8 eV, the mean ε₂ of the transitions between bands has local peaks of 21 at 0.8 eV, 27 at 1.6 eV and 15 at 5.2 eV. For light polarised across c, the ε₂ of the transitions between bands is already over 1 at 0.3 eV, the lowest energy that is looked at, so no onset is given. A clear window, in which it stays under 1 just above the plasmon, is looked for only where the plasmon lies under 5 eV.", "At 633 nm, depending on the polarisation, it reflects 48% across c and 53% along c, a contrast of 5 points.", "The absorption of a small sphere of it in water has no strong, clear peak between 0.5 and 5 eV, but rises to 33 μm² per μm³ by 5 eV. The sphere's plasmon needs ε₁ near −3.5 and a small ε₂.", "From 0.43 eV to 1.22 eV, ε₁ is negative for one polarisation and positive for another, and that is the widest of several such stretches. But to count as hyperbolic it has to be larger in size than ε₂ in both, and no such range is 0.05 eV wide. Within that stretch it comes nearest at 0.72 eV, where ε is −27 + 30i across c and 17 + 19i along c."]}, "run_times": {"this_property": ["r²SCAN single point with independent-particle optics (4 atoms, 1,323 k-points, 29 empty bands): 3.2 min on 4 vCPUs (AMD EPYC)."]}}